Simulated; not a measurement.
{"reaction": "[Sn(H₂O)₅]²⁺ + C₃H₃N₂⁻ ⇌ [Sn(C₃H₄N₂)(OH)(H₂O)₂]⁺ + 2 H₂O", "what": "Binding of C₃H₃N₂⁻, to give Sn(II) with 1 × pyrazole, at a net charge of +1", "ligand": {"name": "pyrazole", "as_a_neutral_molecule": "C₃H₄N₂", "SMILES_without_its_movable_protons,_and_with_its_donors_numbered": "c1cc[n-:1][n:2]1"}, "about": "An equilibrium in water at 25 °C and infinite dilution, of the sort that decides what wet etches, cleans and polishes dissolve and keep in solution. A complex here has one central atom, and is given in its lowest form found, with whatever number of bound waters that has. Ions and ligands are crossed to fill series, so many of these species would really precipitate, polymerise or react further, or form too slowly to be seen, and none of that is considered.", "series": ["Binding of C₃H₃N₂⁻, to give M(II) with 1 × pyrazole, at a net charge of +1", "Binding of L, with a charge of −1, to give Sn(II) with 1 × L, at a net charge of +1", "Binding of C₃H₃N₂⁻, to give Sn(II) with n × pyrazole, at a net charge of +2 − n"], "method": {"solvent": "There are two models of the water, both inside a continuum. The fuller one gives each solute 12 explicit outer waters, beyond any that are bound to its centre. The other has no outer waters. The continuum has no hydrogen bonds, and hydrates small or highly charged ions too weakly, so without outer waters a reaction that neutralises charge is often too favourable by many powers of ten.", "structures": "The learned potential OrbMol-v2, with a cheap continuum and corrections from DFT, searched the number of bound waters, the donors, the protons' places, the shape and the conformation. The lowest forms were then relaxed in B3LYP-D4 by PySCF, in C-PCM water with SMD's radii, with def2-SVP on H to F, def2-TZVP on heavier atoms (less the main groups' f functions), and diffuse functions on N, chalcogens and halogens. They were ranked by their free energy in ωB97M-V, the main method, less 8 kJ/mol for each bound water, which is our estimate of its gain from outer waters. The lowest was given outer waters, as were any close second and any likely form with one or two more bound waters, which may last only among outer ones. The lowest of those was then taken, by that method and the potential's vibrations, or by DFT's own where those were in doubt. It's used in every method. The model with no outer waters uses the form from which that cluster was begun, which needn't be its own lowest. Except under its clusters, a species is described below as it is with no outer waters.", "outer_waters": "The learned potential searched about 250 arrangements of the outer waters on that form, and B3LYP-D4 relaxed the whole of the likeliest cluster in which the solute keeps its protons and ligands. Its vibrations are from one-sided differences of DFT's forces, less the potential's estimate of their anharmonic error. A solute X has the chemical potential of X(H₂O)₁₂, less that of (H₂O)₁₂ at a twelfth of the liquid's concentration. One minimum so stands for the liquid's many arrangements. Bound waters may come off as it relaxes, which leaves more than 12 outer ones, and those further ones are subtracted at water's own chemical potential. The solute's conformation isn't searched again among the waters, so it may keep an inner hydrogen bond that they would really open. A free ligand, or an ion with only water's ligands, usually has the mean of two or three independent searches. Any CCSD(T) value with outer waters is ωB97M-V's, plus what CCSD(T) changes in the reaction without them, in which each proton is for this counted as H₃O⁺ less H₂O. There is none if a species has another form among the waters.", "free_energies": "All methods share the terms for nuclear motion: a rigid rotor with B3LYP-D4's unscaled harmonic vibrations, from differences of its forces, with Grimme's free-rotor entropy for modes under about 100 cm⁻¹. Small imaginary wavenumbers, which waters' nearly free turns often give, count as real. The terms include the spin's multiplicity and the symmetry number, which for a complex and its clusters is that of its donors on the nearest ideal polyhedron, halved if it's chiral and its ligand isn't. A linear complex has the whole molecule's, if that is larger. Other forms, conformers and orbital degeneracy aren't counted. Solutes are at 1 mol/L, and water is the pure liquid.", "further_searches": "The outer waters of [Sn(H₂O)₅]²⁺ were searched three more times than usual, since its first result was in doubt, and it has the mean of the clusters that are given below.", "energies": "Final energies are single points by PySCF, in the def2-TZVPD basis with density fitting, in SMD's continuum of water at 25 °C, with SMD18's radii for Br and I and at least 2 Å for each metal. Elements past Kr have def2's scalar-relativistic core potentials, and there is no other relativity, no spin–orbit coupling and no counterpoise correction. The second continuum is C-PCM, with 1.2 times the van der Waals radii (1.32 Å for H, and at least 2.4 Å for metals) and no surface tensions. The values in a vacuum are on the same structures. There most ions with two or more negative charges don't bind their last electrons, which only the basis holds in. CCSD(T) is a composite estimate of its basis limit in a vacuum, with ωB97M-V's solvation energy added: Hartree–Fock in quadruple zeta, MP2's correlation extrapolated from triple and quadruple zeta (both by PySCF), and Psi4's DLPNO-CCSD(T) less its local MP2 in triple zeta, with its normal cut-offs, but for a tight one on pairs and looser ones on triples. The bases are jun-cc-pV(n+d)Z for H, B to F and Al to Cl, cc-pwCVnZ for the d block, and aug-cc-pwCVnZ less its highest diffuse shell for the heavier p block, with core potentials from Cu on. The d block's outer cores and the heavier p block's d shells are correlated, and other cores are frozen. On 14 small reactions of ours, the local approximation was 0.014 eV (0.6% of their mean size) from canonical CCSD(T) on average, and at most 0.04 eV (3%), and bound every complex a little too weakly.", "water": "With outer waters, a water molecule's chemical potential is the step from (H₂O)₁₂ to (H₂O)₁₃, by the means of about 16 searches of each. Without them, it's that of one molecule in the continuum, at 55.34 mol/L.", "properties": "Charges, spins and Wiberg's bond orders are of ωB97M-V's orbitals in SMD, in intrinsic atomic orbitals that are built on the free atoms' Hartree–Fock orbitals. The frontier levels are that calculation's too, where the lowest empty one is often a diffuse state, and the dipole is about the centre of mass.", "tests": "Of 464 species that were searched again with twice the starts, 13 came out over 14 kJ/mol lower with outer waters, which is 2.5 powers of ten in a constant, and 13 as much higher. The largest fall was 25 kJ/mol. Of 925 searches of outer waters on ions that had several, 1 ended over 25 kJ/mol above their middle one, or the lower of two. Such a stray is left out, but wouldn't be noticed in a complex with a ligand, which nearly always has only one. In 189 reactions with no outer waters, ωB97M-V/def2-QZVPPD was 2.9 kJ/mol from the main method on average (4.2% of their free energies' mean size). In 189 reactions with no outer waters, ωB97M-V by Psi4 was 0.9 kJ/mol from the main method on average (1.3% of their free energies' mean size).", "runs": "The runs below include those on rival forms, whose warnings needn't apply to the forms that are used."}, "results": [{"model": "with 12 outer waters", "equation": "[Sn(H₂O)₅]²⁺ + C₃H₃N₂⁻ ⇌ [Sn(C₃H₄N₂)(OH)(H₂O)₂]⁺ + 2 H₂O", "known_error": "Against 553 binding constants that were measured, or follow from measured constants, ωB97M-V's values with 12 outer waters were 2.5 powers of ten off on average (50% of their mean size), with a mean error of +1.8. The other methods' average misses were: PBE0-D3(BJ) 3.3, r²SCAN-D4 2.9, CCSD(T) 2.5 (on 131). Between like-charged cases that differ only in the ion or the ligand, the 2741 changes were off by 67% of their measured mean size, and 92% of the 1754 of a power of ten or more had the right sign. Within one oxidation state, the 2708 changes were off by 67% of their measured mean size, and 92% of the 1736 of a power of ten or more had the right sign. The check of ωB97M-V, whose marks were 2 powers of ten, 50% and 85%, was missed. For the 270 with a ligand that we class, like this one, as binding by one donor, the mean error was +0.3, with a standard deviation of 1.9. For the 137 with this case's charges, the mean error was +1.3, with a standard deviation of 2.0. For the 15 with this ion, the mean error was +0.1, with a standard deviation of 3.9. Too few have this ligand to give an error for those.", "scatter": "Independent searches of one solute's outer waters scatter by about 6 kJ/mol, which here is a standard deviation of about 1.3 in the value.", "log₁₀ K of binding": {"ωB97M-V": 14.2, "PBE0-D3(BJ)": 14.4, "r²SCAN-D4": 13.7, "CCSD(T)": 15.5}, "agreement": "The 4 methods agree in sign, and span 1.8, or 13% of ωB97M-V's value. They share the structures and the model of the water, whose errors aren't in that spread."}, {"model": "with no outer waters", "equation": "[Sn(H₂O)₅]²⁺ + C₃H₃N₂⁻ ⇌ [Sn(C₃H₄N₂)(OH)(H₂O)₂]⁺ + 2 H₂O", "known_error": "Against 553 binding constants that were measured, or follow from measured constants, ωB97M-V's values with no outer waters were 9.3 powers of ten off on average (185% of their mean size), with a mean error of +9.3. The other methods' average misses were: PBE0-D3(BJ) 10.0, r²SCAN-D4 10.1, LC-ωPBE-D3(BJ) 10.4, CCSD(T) 9.1 (on 188). Between like-charged cases that differ only in the ion or the ligand, the 2741 changes were off by 121% of their measured mean size, and 93% of the 1754 of a power of ten or more had the right sign. Within one oxidation state, the 2708 changes were off by 120% of their measured mean size, and 93% of the 1736 of a power of ten or more had the right sign. The check of ωB97M-V, whose marks were 2 powers of ten, 50% and 85%, was missed. For the 270 with a ligand that we class, like this one, as binding by one donor, the mean error was +6.9, with a standard deviation of 5.1. For the 137 with this case's charges, the mean error was +7.7, with a standard deviation of 4.2. For the 15 with this ion, the mean error was +10.8, with a standard deviation of 7.8. Too few have this ligand to give an error for those.", "log₁₀ K of binding": {"ωB97M-V": 22.5, "PBE0-D3(BJ)": 23.5, "r²SCAN-D4": 22.8, "LC-ωPBE-D3(BJ)": 25.8, "CCSD(T)": 23.8}, "agreement": "The 5 methods agree in sign, and span 3.3, or 15% of ωB97M-V's value. They share the structures and the model of the water, whose errors aren't in that spread.", "in_another_continuum": {"ωB97M-V in C-PCM": 28.2}}], "free_energy's_parts_kJ_per_mol": {"ωB97M-V energy in a vacuum": -983.8, "ωB97M-V SMD solvation": 859.8, "B3LYP-D4 nuclear motion, with spin and symmetry": -4.1, "total with no outer waters": -128.1, "ωB97M-V change to the model with outer waters": 47.3, "total with 12 outer waters": -80.9}, "species": [{"species": "[Sn(H₂O)₅]²⁺", "spin": "singlet", "coordination_number": 5, "shape": "irregular, and nearest to square pyramidal", "bonds_to_the_centre": [{"donor": "H₂O", "B3LYP-D4_lengths_Å": [2.319, 2.481, 2.482, 2.491, 2.507], "ωB97M-V_bond_orders": [0.33, 0.26, 0.25, 0.25, 0.25]}], "ωB97M-V_charges_e": {"Sn": 1.26, "H₂O, on average": 0.15}, "most_positive_proton": {"on": "O", "ωB97M-V_charge_e": 0.44, "B3LYP-D4_bond_length_Å": 0.973}, "ωB97M-V_levels_eV": {"highest filled": -10.221, "lowest empty": 0.489}, "ωB97M-V_dipole_D": 5.11, "ωB97M-V_SMD_solvation_energy_kJ_per_mol": -917.5, "CCSD_T1_diagnostic": 0.0118, "B3LYP-D4_zero_point_energy_kJ_per_mol": 315.7, "symmetry_number": 4, "searched": {"relaxations by the learned potential": 264, "constitutions ranked by DFT": 10, "forms that DFT began to relax": 6}, "other_forms": [{"form": "[Sn(H₂O)₆]²⁺", "spin": "singlet", "shape": "pentagonal pyramidal", "donors": {"H₂O": 6}, "free_energy_above_it_with_no_outer_waters_kJ_per_mol": {"ωB97M-V": 6.6, "PBE0-D3(BJ)": 8.4, "r²SCAN-D4": 5.4, "LC-ωPBE-D3(BJ)": 10.0}}, {"form": "[Sn(H₂O)₄]²⁺", "spin": "singlet", "shape": "seesaw", "donors": {"H₂O": 4}, "free_energy_above_it_with_no_outer_waters_kJ_per_mol": {"ωB97M-V": 3.4, "PBE0-D3(BJ)": 4.0, "r²SCAN-D4": 6.8, "LC-ωPBE-D3(BJ)": -0.4}}], "forms_compared_with_outer_waters": {"about": "Each is from its own search, and as DFT left it. Their free energies are by ωB97M-V and the learned potential's vibrations, and are unsure by about 10 kJ/mol. ", "forms": [{"form": "[Sn(H₂O)₅]²⁺", "spin": "singlet", "shape": "square pyramidal", "donors": {"H₂O": 5}, "free_energy_kJ_per_mol": 0}, {"form": "[Sn(H₂O)₆]²⁺", "spin": "singlet", "shape": "pentagonal pyramidal", "donors": {"H₂O": 6}}]}, "its_clusters_with_outer_waters": [{"hydrogen_bonds_given_to_the_outer_waters": 8, "hydrogen_bonds_taken_from_them": 2, "ωB97M-V_charge_on_them_e": 0.56, "B3LYP-D4_bonds_to_the_centre_Å": {"H₂O": [2.218, 2.295, 2.387, 2.653, 2.821]}, "ωB97M-V_chemical_potential_less_that_with_no_outer_waters_kJ_per_mol": -32.2}, {"hydrogen_bonds_given_to_the_outer_waters": 9, "hydrogen_bonds_taken_from_them": 3, "ωB97M-V_charge_on_them_e": 0.55, "B3LYP-D4_bonds_to_the_centre_Å": {"H₂O": [2.281, 2.332, 2.442, 2.587, 2.758]}, "ωB97M-V_chemical_potential_less_that_with_no_outer_waters_kJ_per_mol": -6.0}, {"hydrogen_bonds_given_to_the_outer_waters": 9, "hydrogen_bonds_taken_from_them": 2, "ωB97M-V_charge_on_them_e": 0.58, "B3LYP-D4_bonds_to_the_centre_Å": {"H₂O": [2.224, 2.322, 2.39, 2.698, 2.752]}, "ωB97M-V_chemical_potential_less_that_with_no_outer_waters_kJ_per_mol": -17.1}, {"hydrogen_bonds_given_to_the_outer_waters": 10, "hydrogen_bonds_taken_from_them": 2, "ωB97M-V_charge_on_them_e": 0.6, "B3LYP-D4_bonds_to_the_centre_Å": {"H₂O": [2.259, 2.321, 2.441, 2.565, 2.777]}, "ωB97M-V_chemical_potential_less_that_with_no_outer_waters_kJ_per_mol": -20.9}, {"hydrogen_bonds_given_to_the_outer_waters": 10, "hydrogen_bonds_taken_from_them": 2, "ωB97M-V_charge_on_them_e": 0.63, "B3LYP-D4_bonds_to_the_centre_Å": {"H₂O": [2.229, 2.364, 2.514, 2.525, 2.742]}, "ωB97M-V_chemical_potential_less_that_with_no_outer_waters_kJ_per_mol": -21.6}]}, {"species": "C₃H₃N₂⁻", "spin": "singlet", "ωB97M-V_most_negative_donor's_charge_e": -0.42, "ωB97M-V_levels_eV": {"highest filled": -8.296, "lowest empty": 1.529}, "ωB97M-V_dipole_D": 5.04, "ωB97M-V_SMD_solvation_energy_kJ_per_mol": -266.8, "CCSD_T1_diagnostic": 0.0121, "B3LYP-D4_zero_point_energy_kJ_per_mol": 150.2, "symmetry_number": 2, "searched": {"relaxations by the learned potential": 132, "constitutions ranked by DFT": 1, "forms that DFT began to relax": 1}, "its_clusters_with_outer_waters": [{"hydrogen_bonds_given_to_the_outer_waters": 0, "hydrogen_bonds_taken_from_them": 4, "ωB97M-V_charge_on_them_e": -0.35, "ωB97M-V_chemical_potential_less_that_with_no_outer_waters_kJ_per_mol": -16.6}, {"hydrogen_bonds_given_to_the_outer_waters": 0, "hydrogen_bonds_taken_from_them": 4, "ωB97M-V_charge_on_them_e": -0.35, "ωB97M-V_chemical_potential_less_that_with_no_outer_waters_kJ_per_mol": -19.3}, {"hydrogen_bonds_given_to_the_outer_waters": 0, "hydrogen_bonds_taken_from_them": 4, "ωB97M-V_charge_on_them_e": -0.35, "ωB97M-V_chemical_potential_less_that_with_no_outer_waters_kJ_per_mol": -20.1}]}, {"species": "[Sn(C₃H₄N₂)(OH)(H₂O)₂]⁺", "spin": "singlet", "coordination_number": 4, "shape": "distorted seesaw", "opposite_each_other": ["H₂O and H₂O"], "bonds_to_the_centre": [{"donor": "ring N of C₃H₄N₂", "B3LYP-D4_lengths_Å": [2.292], "ωB97M-V_bond_orders": [0.44]}, {"donor": "OH", "B3LYP-D4_lengths_Å": [2.086], "ωB97M-V_bond_orders": [0.64]}, {"donor": "H₂O", "B3LYP-D4_lengths_Å": [2.531, 2.583], "ωB97M-V_bond_orders": [0.22, 0.21]}], "ωB97M-V_charges_e": {"Sn": 1.11, "C₃H₄N₂": 0.24, "H₂O, on average": 0.12, "OH": -0.58}, "the_ligands'_movable_protons_are_on": {"ring N": 1}, "most_positive_proton": {"on": "O", "ωB97M-V_charge_e": 0.427, "B3LYP-D4_bond_length_Å": 0.972}, "ωB97M-V_levels_eV": {"highest filled": -9.56, "lowest empty": 0.622}, "ωB97M-V_dipole_D": 2.79, "ωB97M-V_SMD_solvation_energy_kJ_per_mol": -263.0, "CCSD_T1_diagnostic": 0.0142, "B3LYP-D4_zero_point_energy_kJ_per_mol": 348.8, "symmetry_number": 1, "searched": {"relaxations by the learned potential": 176, "constitutions ranked by DFT": 17, "forms that DFT began to relax": 9}, "other_forms": [{"form": "[Sn(C₃H₄N₂)(OH)(H₂O)]⁺", "spin": "singlet", "shape": "trigonal pyramidal", "donors": {"ring N of C₃H₄N₂": 1, "OH": 1, "H₂O": 1}, "the_ligands'_movable_protons_are_on": {"ring N": 1}, "free_energy_above_it_with_no_outer_waters_kJ_per_mol": {"ωB97M-V": -4.3, "PBE0-D3(BJ)": -5.1, "r²SCAN-D4": -3.0, "LC-ωPBE-D3(BJ)": -6.5}}], "B3LYP-D4_harmonic_wavenumbers_cm⁻¹": "42 56 61 80 102 119 128 135 145 154 169 188 228 246 370 426 461 466 514 613 654 721 761 784 896 923 938 951 1047 1062 1132 1204 1282 1400 1438 1520 1556 1576 1577 3257 3268 3280 3460 3740 3745 3796 3820 3825", "B3LYP-D4_atoms_Å": "Sn 0.000 0.000 0.000; C 3.045 -1.172 -0.823; C 3.930 -2.190 -0.431; C 3.278 -2.853 0.607; N 2.094 -2.241 0.786; N 1.938 -1.221 -0.071; H 3.148 -0.415 -1.600; H 4.910 -2.416 -0.844; H 3.569 -3.704 1.220; O 1.340 1.229 1.761; O -0.678 -2.041 -1.431; O -0.341 -1.250 1.635; H 1.332 -2.423 1.450; H 1.776 0.618 2.379; H 2.060 1.763 1.387; H -0.531 -2.875 -0.954; H -1.625 -2.040 -1.644; H -1.273 -1.507 1.711", "forms_compared_with_outer_waters": {"about": "Each is from its own search, and as DFT left it. Their free energies are by ωB97M-V and the learned potential's vibrations, and are unsure by about 10 kJ/mol. ", "forms": [{"form": "[Sn(C₃H₄N₂)(OH)(H₂O)₂]⁺", "spin": "singlet", "shape": "seesaw", "donors": {"ring N of C₃H₄N₂": 1, "H₂O": 2, "OH": 1}, "the_ligands'_movable_protons_are_on": {"ring N": 1}, "free_energy_kJ_per_mol": 0}, {"form": "[Sn(C₃H₄N₂)(OH)(H₂O)]⁺", "spin": "singlet", "shape": "trigonal pyramidal", "donors": {"ring N of C₃H₄N₂": 1, "OH": 1, "H₂O": 1}, "the_ligands'_movable_protons_are_on": {"ring N": 1}, "free_energy_kJ_per_mol": 8}]}, "its_clusters_with_outer_waters": [{"hydrogen_bonds_given_to_the_outer_waters": 6, "hydrogen_bonds_taken_from_them": 3, "ωB97M-V_charge_on_them_e": 0.15, "B3LYP-D4_bonds_to_the_centre_Å": {"ring N of C₃H₄N₂": [2.335], "OH": [2.108], "H₂O": [2.496, 2.525]}, "ωB97M-V_chemical_potential_less_that_with_no_outer_waters_kJ_per_mol": -9.1}], "the_first_cluster's_B3LYP-D4_atoms_Å": "Sn 0.000 0.000 0.000; C 2.293 -2.207 -0.856; C 3.230 -3.137 -0.381; C 3.225 -2.968 1.001; N 2.333 -2.003 1.288; N 1.759 -1.526 0.169; H 1.970 -2.002 -1.875; H 3.828 -3.835 -0.961; H 3.791 -3.457 1.792; O 1.119 1.153 1.910; O -0.927 -2.000 -1.230; O -0.972 -0.865 1.658; H 2.135 -1.586 2.217; H 1.557 0.604 2.603; H 1.728 1.887 1.633; H -0.638 -2.825 -0.764; H -1.909 -1.983 -1.109; H -1.362 -1.740 1.470; O -1.010 2.604 2.895; H -1.800 2.099 2.587; H -0.249 2.050 2.595; O -0.365 -4.250 0.251; H 0.441 -4.188 0.785; H -1.102 -3.997 0.857; O 1.924 -0.700 3.736; H 2.563 -0.671 4.463; H 1.032 -0.877 4.134; O -0.010 4.701 1.403; H -0.514 4.822 0.584; H -0.496 4.003 1.907; O -0.699 -1.025 4.309; H -0.932 -0.153 4.711; H -0.783 -0.898 3.322; O -2.994 0.815 2.142; H -2.283 0.123 2.001; H -3.504 0.514 2.909; O -4.256 0.640 -0.263; H -3.875 0.764 0.644; H -5.202 0.827 -0.172; O -1.292 1.457 5.394; H -1.147 1.987 4.573; H -0.605 1.753 6.011; O -2.588 -3.360 1.543; H -3.116 -2.854 0.888; H -2.840 -3.056 2.447; O -3.617 -1.964 -0.640; H -4.249 -2.389 -1.239; H -3.925 -1.025 -0.539; O 2.364 3.358 1.005; H 1.557 3.921 1.120; H 3.046 3.773 1.555; O -2.989 -2.586 4.170; H -2.200 -2.009 4.321; H -3.754 -2.025 4.367"}], "run_times": ["a search by a learned potential (OrbMol-v2, with a cheap continuum), with single points by B3LYP-D4 in C-PCM water in PySCF, 3 runs (3 to 19 atoms): 18 to 232 s each on 8 vCPUs (AMD EPYC).", "relaxation of the likeliest forms by B3LYP-D4 in C-PCM water, in PySCF, 3 runs (13 to 21 atoms): 118 to 731 s each on 8 vCPUs (AMD EPYC).", "a search by a learned potential (OrbMol-v2, with a cheap continuum), with single points and forces by B3LYP-D4 in C-PCM water in PySCF, 2 runs (19 to 21 atoms): 189 to 419 s each on 8 vCPUs (AMD EPYC, Intel Xeon).", "relaxation of the likeliest forms by B3LYP-D4 in C-PCM water, in PySCF, 2 runs (3 to 8 atoms): 17 to 24 s each on 4 vCPUs (AMD EPYC).", "vibrations by B3LYP-D4 in C-PCM water, in PySCF, 3 runs (3 to 13 atoms): 5 to 442 s each on 4 vCPUs (AMD EPYC).", "def2-TZVPD single points in PySCF, in four functionals in SMD water, and in ωB97M-V also in C-PCM and a vacuum, 9 runs (3 to 19 atoms): 11 to 332 s each on 4 vCPUs (AMD EPYC, Intel Xeon).", "vibrations by B3LYP-D4 in C-PCM water, in PySCF, 4 runs (15 to 19 atoms): 172 to 443 s each on 16 vCPUs (AMD EPYC).", "a search of outer waters by a learned potential (OrbMol-v2, with a cheap continuum), 13 runs (44 to 57 atoms): 580 to 1,235 s each on 32 vCPUs (AMD EPYC, Intel Xeon).", "relaxation with outer waters by B3LYP-D4 in C-PCM water, in PySCF, 13 runs (44 to 57 atoms): 406 to 1,214 s each on 16 vCPUs (AMD EPYC, Intel Xeon).", "def2-TZVPD single points in PySCF, in three functionals in SMD water, 12 runs (44 to 55 atoms): 518 to 1,431 s each on 16 vCPUs (AMD EPYC, Intel Xeon).", "vibrations with outer waters by B3LYP-D4 in C-PCM water, in PySCF, 15 runs (44 to 54 atoms): 1,207 to 1,856 s each on 32 vCPUs (AMD EPYC, Intel Xeon).", "a search for forms with more bound waters by a learned potential (OrbMol-v2, with a cheap continuum), with single points by B3LYP-D4 in C-PCM water in PySCF (21 atoms): 66 s on 8 vCPUs (AMD EPYC).", "def2-TZVPD single points in PySCF, in three functionals in SMD water (57 atoms): 675 s on 32 vCPUs (AMD EPYC)."]}